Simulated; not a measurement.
{"formula": "CsBiBe2Br8", "space_group": "R-3", "property": "spin–orbit splittings at the band edges", "method": {"name": "r²SCAN with spin–orbit coupling", "program": "dft", "known_error": "In our tests on 11 semiconductors with no atom heavier than tellurium, r²SCAN's split-off energies were typically 5% under the measured ones (in Carrier and Wei, arXiv:cond-mat/0403409), while its gaps are usually too narrow, and its spin splittings have had only one test against measurement (Sakano et al., arXiv:1205.3005)."}, "notes": ["The bands, and so the gap, were made self-consistent with spin–orbit coupling, with no atom moved.", "The crystal has an inversion, which with time reversal keeps every level twofold, so no band's spins are split.", "Coordinates of k are in the reciprocal axes of the conventional cell.", "The remaining notes are on the crystal's structure and ground state.", "Without spin–orbit coupling, the gap in r²SCAN+rVV10 of a compound of Pb, Bi or Po can be far wider than the real one, as it is in PbTe and Bi₂Te₃.", "With spin–orbit coupling a gap in r²SCAN+rVV10 is usually too narrow, so it needn't be nearer the real one than the gap without."], "caution": "The crystal's structure or ground state is in some doubt; see the notes after the results.", "structure": {"cell": {"a": 6.581, "c": 28.92}, "sites": [["Cs", "3a", 0, 0, 0], ["Bi", "3b", 0, 0, 0.5], ["Be", "6c", 0, 0, 0.2513], ["Br", "6c", 0, 0, 0.3237], ["Br", "18f", 0.0179, 0.3267, 0.7752]], "relaxed_in": "r²SCAN+rVV10", "starting_structure": "a calculated one from the Alexandria database"}, "values": {"r²SCAN_gap_without_the_coupling_eV": 3.14, "r²SCAN_gap_with_the_coupling_eV": 1.98, "valence_top_at": "zone-boundary point k = (0, 0, 1.5)", "conduction_bottom_at": "zone-boundary point k = (0, 0, 1.5)", "valence_spin_splitting_meV": 0, "valence_spin_splitting_coefficient_α_eV_Å": 0, "conduction_spin_splitting_meV": 0, "conduction_spin_splitting_coefficient_α_eV_Å": 0}, "ground_state": {"method": "r²SCAN+rVV10", "program": "dft", "energy_above_hull_meV_per_atom": 26, "magnetic_order": "none"}, "notes_on_the_results": {"notes": ["Without the coupling, the conduction edge at the zone-boundary point k = (0.5, 0, 0.5) has three levels within 362 meV. With it, the second pair of levels there lies 1.61 eV higher than the first, and the third 1.85 eV higher. The closest fit to one threefold level has a split-off energy of 1.70 eV. That doesn't count as a value, since levels so far apart may be unrelated, and fit by chance.", "Without the coupling, the valence edge isn't a threefold level that lies clear of the other bands, so it gets no split-off energy.", "The remaining notes are on the crystal's structure and ground state.", "The crystal's relaxation moved far from the starting structure."]}, "run_times": {"this_property": ["r²SCAN single point, 2 runs (12 atoms): 7 s (32 k-points) and 11 s (108 k-points) on 4 vCPUs (Intel Xeon).", "r²SCAN single point with band energies, 2 runs (12 atoms, 32 k-points): 7 s (bands at 52 k-points) and 11 s (bands at 62 k-points) on 16 vCPUs (Intel Xeon).", "r²SCAN single point with band energies (12 atoms, 32 k-points, bands at 30 k-points): 19 s on 4 vCPUs (Intel Xeon).", "r²SCAN+SOC single point with band energies (12 atoms, 32 k-points, with a search for the band edges over many further k-points): 8 s on 16 vCPUs (Intel Xeon).", "Together these used 9.4 vCPU-minutes."]}}